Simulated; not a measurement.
{"formula": "Ti6Ni7Ga16", "space_group": "Fm-3m", "property": "Bader charges", "method": {"name": "r²SCAN, with Bader's analysis of the density", "program": "our DFT code", "known_error": "In our tests on over 100 crystals, our DFT code's and VASP's mean charges of an element differed by 0.01 e in the median, and by about 0.3 e at most, in perchlorates, where our DFT code's match a calculation with all the electrons."}, "notes": ["Sites are numbered by element in the order of the structure's list, and are given only where an element's atoms differ by 0.05 e or more.", "A Bader charge is not an oxidation state: in a salt it's usually smaller, and in an alloy it also counts how the atoms share the space.", "Our own script averages the atoms' charges, and gives any maximum of the density on a bond between two like atoms of a non-metal or metalloid to those atoms.", "Electrons between the atoms, as in an electride, count as an atom's unless the density has a maximum there."], "structure": {"cell": {"a": 11.758}, "sites": [["Ti", "24e", 0.2938, 0, 0], ["Ni", "4a", 0, 0, 0], ["Ni", "24d", 0, 0.25, 0.25], ["Ga", "32f", 0.1231, 0.1231, 0.1231], ["Ga", "32f", 0.3496, 0.3496, 0.3496]], "relaxed_in": "r²SCAN", "starting_structure": "a calculated one from the Materials Project"}, "values": {"mean_charges_e": {"Ti": 1.28, "Ni": -0.63, "Ga": -0.2}, "charges_of_unlike_sites_e": {"Ga1": 0.0, "Ga2": -0.4}, "mean_basin_volumes_Å3": {"Ti": 11.3, "Ni": 13.5, "Ga": 15.3}}, "ground_state": {"method": "r²SCAN", "program": "our DFT code", "energy_above_hull_meV_per_atom": 36, "magnetic_order": "none"}, "run_times": {"this_property": ["Our DFT code, r²SCAN single point with Bader charges (29 atoms, 6×6×6 k-mesh): 30 s on 16 vCPUs (AMD EPYC)."]}}